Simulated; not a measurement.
{"formula": "Ti5VC5", "space_group": "C2/m", "property": "Bader charges", "method": {"name": "r²SCAN, with Bader's analysis of the density", "program": "our DFT code", "known_error": "In our tests on over 100 crystals, our DFT code's and VASP's mean charges of an element differed by 0.01 e in the median, and by about 0.3 e at most, in perchlorates, where our DFT code's match a calculation with all the electrons."}, "notes": ["Sites are numbered by element in the order of the structure's list, and are given only where an element's atoms differ by 0.05 e or more.", "A Bader charge is not an oxidation state: in a salt it's usually smaller, and in an alloy it also counts how the atoms share the space.", "Our own script averages the atoms' charges, and gives any maximum of the density on a bond between two like atoms of a non-metal or metalloid to those atoms.", "Electrons between the atoms, as in an electride, count as an atom's unless the density has a maximum there."], "values": {"mean_charges_e": {"Ti": 1.54, "V": 1.63, "C": -1.87}, "charges_of_unlike_sites_e": {"Ti1": 1.33, "Ti2": 1.62, "Ti3": 1.57, "C1": -1.82, "C2": -1.88, "C3": -1.88}, "mean_basin_volumes_Å3": {"Ti": 9.6, "V": 7.9, "C": 12.5}}, "structure": {"cell": {"a": 9.571, "b": 4.285, "c": 6.08, "beta": 108.56}, "sites": [["Ti", "2a", 0, 0, 0], ["Ti", "4i", 0.323, 0, 0.1719], ["Ti", "4i", 0.3301, 0, 0.6537], ["V", "2c", 0, 0, 0.5], ["C", "2d", 0, 0.5, 0.5], ["C", "4i", 0.1652, 0, 0.3339], ["C", "4i", 0.1649, 0, 0.832]], "relaxed_in": "r²SCAN", "starting_structure": "a calculated one from the Alexandria database"}, "ground_state": {"method": "r²SCAN", "program": "our DFT code", "energy_above_hull_meV_per_atom": 75, "magnetic_order": "none"}, "run_times": {"this_property": ["Our DFT code, r²SCAN single point with Bader charges (11 atoms, 864 k-points): 18 s on 16 vCPUs (AMD EPYC)."]}}